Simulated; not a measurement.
{"formula": "Ca2AlRuO6", "space_group": "P4/mmm", "property": "Bader charges", "method": {"name": "r²SCAN, with Bader's analysis of the density", "program": "our DFT code", "known_error": "In our tests on over 100 crystals, our DFT code's and VASP's mean charges of an element differed by 0.01 e in the median, and by about 0.3 e at most, in perchlorates, where our DFT code's match a calculation with all the electrons."}, "notes": ["Sites are numbered by element in the order of the structure's list, and are given only where an element's atoms differ by 0.05 e or more.", "A Bader charge is not an oxidation state: in a salt it's usually smaller, and in an alloy it also counts how the atoms share the space.", "Our own script averages the atoms' charges, and gives any maximum of the density on a bond between two like atoms of a non-metal or metalloid to those atoms.", "The remaining notes are on the crystal's structure and ground state.", "r²SCAN can choose the wrong magnetic order, or give one to a crystal that really has none."], "caution": "The crystal's structure or ground state is in some doubt; see the notes after the results.", "values": {"mean_charges_e": {"Ca": 1.64, "Al": 2.61, "Ru": 2.15, "O": -1.34}, "charges_of_unlike_sites_e": {"O1": -1.59, "O2": -1.15, "O3": -1.32}, "mean_basin_volumes_Å3": {"Ca": 11.8, "Al": 3.1, "Ru": 9.0, "O": 12.2}}, "structure": {"cell": {"a": 5.359, "c": 3.788}, "sites": [["Ca", "2e", 0, 0.5, 0.5], ["Al", "1a", 0, 0, 0], ["Ru", "1c", 0.5, 0.5, 0], ["O", "1b", 0, 0, 0.5], ["O", "1d", 0.5, 0.5, 0.5], ["O", "4j", 0.2479, 0.2479, 0]], "relaxed_in": "r²SCAN", "starting_structure": "a calculated one from the Alexandria database"}, "ground_state": {"method": "r²SCAN", "program": "our DFT code", "energy_above_hull_meV_per_atom": 60, "magnetic_order": "antiferromagnetic"}, "notes_on_the_results": {"notes": ["The remaining notes are on the crystal's structure and ground state.", "Without a U, the gap in r²SCAN of a compound with moments on an open d shell can be several times too narrow.", "The ground state leaves out spin–orbit coupling, which is strong on Ru, and can change or remove the moments, and with them the order and any gap."]}, "run_times": {"this_property": ["Our DFT code, r²SCAN single point with Bader charges (20 atoms, 192 k-points, spin-polarised): 23 s on 16 vCPUs (Intel Xeon)."]}}